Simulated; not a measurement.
{"formula": "Li5GaS4", "space_group": "P2_1/m", "property": "large polarons", "method": {"name": "r²SCAN, by Fröhlich's model and Feynman's solution of it, from the band masses, the Born charges and the vibrations at Γ", "program": "dft", "known_error": "In our tests on six simple semiconductors and halides, the electrons' coupling lay within 20% of the value that follows from measurements in five (listed by Devreese, arXiv:cond-mat/0004497) and was half of it in CuCl (whose measured phonon we took from memory), and holes, edges of d or f bands and compounds of Pb, Bi or Po weren't tested."}, "notes": ["Masses are in electron masses, at the polar phonons' energy from each band edge, and α is the Fröhlich coupling. The model leaves out short-range forces, which can trap a carrier whatever its α.", "Here k is in the reciprocal vectors of the cell that is given.", "The remaining notes are on the crystal's structure and ground state.", "The gap in r²SCAN is typically 20 to 30% too narrow, by our tests."], "structure": {"cell": {"a": 6.246, "b": 7.815, "c": 6.871, "beta": 90.67}, "sites": [["Li", "2a", 0, 0, 0], ["Li", "2e", 0.0085, 0.25, 0.4606], ["Li", "2e", 0.3448, 0.25, 0.8335], ["Li", "4f", 0.3549, 0.5134, 0.3337], ["Ga", "2e", 0.6287, 0.25, 0.1718], ["S", "2e", 0.2613, 0.25, 0.1733], ["S", "2e", 0.7527, 0.25, 0.8632], ["S", "4f", 0.2432, 0.5137, 0.669]], "relaxed_in": "r²SCAN", "starting_structure": "a calculated one from the Open Quantum Materials Database"}, "values": {"electron_frohlich_coupling": 2.1, "electron_polaron_binding_meV": 96, "electron_polaron_mass_m_e": 0.84, "hole_frohlich_coupling": 2.96, "hole_polaron_binding_meV": 137, "hole_polaron_mass_m_e": 2.0, "mean_longitudinal_polar_phonon_meV": 45}, "ground_state": {"method": "r²SCAN", "program": "dft", "energy_above_hull_meV_per_atom": 15, "magnetic_order": "none"}, "notes_on_the_results": {"notes": ["ε∞ is 4.22 and ε₀ is 12.5, and 1/ε∞ − 1/ε₀, as a mean over directions, is 0.157. The longitudinal polar modes that screen most lie between 28 and 58 meV.", "Electrons, at the zone-boundary point k = (0, 0, 0.5): the conductivity mass is 0.53, and α uses ⟨√m⟩² = 0.57. Summed over the polar modes, α is 2.10, and with a mean phonon of 45 meV the length √(ħ/2mω) is 12.2 Å. The polaron is bound by 96.3 meV, and its mass is 0.84. With the band's anisotropy, the coupling adds to the polaron's mass, to first order, as α = 2.35 would in a round band. By direction and band, the masses run from about 0.32 to 1.3 or more, so one mass stands for them only roughly.", "Holes, at Γ: the conductivity mass is 0.83, and α uses ⟨√m⟩² = 1.1. Summed over the polar modes, α is 2.96, and with a mean phonon of 44 meV the length √(ħ/2mω) is 8.7 Å. The polaron is bound by 137 meV, and its mass is 2.0. With the band's anisotropy, the coupling adds to the polaron's mass, to first order, as α = 4.32 would in a round band. By direction and band, the masses run from about 0.28 to 3.2 or more, so one mass stands for them only roughly. The band is no ellipsoid, and by a rough estimate its warping could change the polaron's mass by a tenth to a fifth.", "Each band within 0.12 eV of an edge is calculated out to 0.4 Å⁻¹ from it, and interpolated smoothly between the calculated directions. The conductivity mass is from the carriers' mean squared speed in those bands, by Boltzmann's weights. Their kT is set to two fifths of the phonons' energy, so that a parabolic band's current would be carried at that energy.", "For the coupling and the range of masses, a band is taken as a parabola in each direction, which understates α and the polaron's mass where it flattens further out. Where it doesn't reach the phonons' energy, the parabola is fitted where it comes nearest to that, and is rough. In the coupling, a split-off band counts by its Boltzmann factor at 300 K, or is left out if it's over 0.04 eV away and flat in some direction. A polaron's mass is the conductivity mass times the factor that Feynman's whole solution gives for the ellipsoid that best fits its band."]}, "run_times": {"this_property": ["r²SCAN DFPT Γ-point phonons, permittivity and Born charges with their ground state (20 atoms, 36 k-points, further k-points of its own for the field's response): 42 s on 16 vCPUs (AMD EPYC).", "r²SCAN single point with band energies, 2 runs (20 atoms, 36 k-points, bands at 105 k-points): 12 s each on 16 vCPUs (AMD EPYC).", "r²SCAN single point with band energies (20 atoms, 36 k-points, bands at 169 k-points): 33 s on 4 vCPUs (Intel Xeon).", "Together these used 20 vCPU-minutes."]}}